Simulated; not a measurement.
{"formula": "NaInSnF6", "space_group": "P4_2nm", "property": "orbital make-up of the electronic states", "method": {"name": "r²SCAN, with Löwdin's projections of the states", "program": "our DFT code", "known_error": "In our tests on 61 crystals, our DFT code and VASP agreed within 0.05 eV on a centre and 1 point on a share nine times in ten, but another choice of orbitals often changes a share by 10 to 60% of itself, and typically moves a centre by 0.1 eV, or by 0.3 for an early metal's d and 0.7 for a metal's p."}, "notes": ["Our DFT code projects the states on free atoms' orbitals, made orthogonal by Löwdin's method, and our own script averages over energy, so counts and shares are approximate.", "A shell's centre is the mean energy of the middle 80% of its filled states, over all its element's atoms, and its marks are the means around their 10% and 90% points. Its count includes its share of the bonds, so a formally empty shell has one too.", "What a shell has below the lowest energy that is counted, as in the 2s bands of N, O and F, is left out, so its count can be short.", "Energies are from the valence-band top, and states are counted down to −12 eV, or −17 for In 5s and Sn 5s. A shell may have gaps between its marks, so its centre is a mean and needn't be a level. Weight in a distant band can pull a mark far out, and the centre too.", "The shares of the highest filled and the lowest empty state are means over any states that are degenerate with them. Those within 0.3 eV can differ, since a flatter band nearby can outweigh that state.", "The rest of the states lies in shells that aren't named, such as most elements' outer s, or in no orbital, as between the atoms. Most metals' empty p shells aren't projected on, so their neighbours' counts and shares take in part of that weight.", "These states are calculated without spin–orbit coupling, which would split In 5p and Sn 5p.", "The remaining notes are on the crystal's structure and ground state.", "The gap of a halide in r²SCAN is typically 25 to 35% too narrow, by our tests."], "values": {"filled_shells": {"In 5s": {"electrons_per_atom": 0.4, "centre_eV": -6.3, "lower_mark_eV": -7.1, "upper_mark_eV": -4.2}, "In 5p": {"electrons_per_atom": 0.6, "centre_eV": -4.67, "lower_mark_eV": -5.5, "upper_mark_eV": -2.4}, "Sn 5s": {"electrons_per_atom": 1.8, "centre_eV": -3.04, "lower_mark_eV": -7.1, "upper_mark_eV": -0.1}, "Sn 5p": {"electrons_per_atom": 0.7, "centre_eV": -4.42, "lower_mark_eV": -5.5, "upper_mark_eV": -2.4}, "F 2p": {"electrons_per_atom": 5.6, "centre_eV": -3.8, "lower_mark_eV": -5.5, "upper_mark_eV": -2.9}}, "shares_within_0.3_eV_of_the_valence_band_top_percent": {"Sn 5s": 48, "F 2p": 43, "Sn 5p": 3, "In 5p": 2, "In 5s": 1, "the rest": 4}, "shares_within_0.3_eV_of_the_conduction_band_bottom_percent": {"Sn 5p": 41, "In 5s": 29, "F 2p": 14, "In 5p": 1, "Sn 5s": 1, "the rest": 14}, "shares_of_the_highest_filled_state_percent": {"Sn 5s": 49, "F 2p": 44, "Sn 5p": 2, "In 5p": 1, "the rest": 3}, "shares_of_the_lowest_empty_state_percent": {"Sn 5p": 47, "In 5s": 23, "F 2p": 13, "In 5p": 1, "the rest": 15}}, "structure": {"cell": {"a": 5.143, "c": 10.865}, "sites": [["Na", "2a", 0, 0, 0], ["In", "2a", 0, 0, 0.3331], ["Sn", "2a", 0, 0, 0.6734], ["F", "4c", 0.1823, 0.1823, 0.1844], ["F", "4c", 0.1986, 0.1986, 0.4665], ["F", "4c", 0.2053, 0.2053, 0.8265]], "relaxed_in": "r²SCAN", "starting_structure": "a calculated one from the Alexandria database"}, "ground_state": {"method": "r²SCAN", "program": "our DFT code", "energy_above_hull_meV_per_atom": 52, "magnetic_order": "none"}, "run_times": {"this_property": ["Our DFT code, r²SCAN single point with density of states (18 atoms, 75 k-points, 605-point k-mesh for the density of states): 29 s on 16 vCPUs (Intel Xeon)."]}}